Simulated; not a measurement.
{"formula": "BaCuMg2S4", "space_group": "Cmcm", "property": "orbital make-up of the electronic states", "method": {"name": "r²SCAN, with Löwdin's projections of the states", "program": "our DFT code", "known_error": "In our tests on 61 crystals, our DFT code and VASP agreed within 0.05 eV on a centre and 1 point on a share nine times in ten, but another choice of orbitals often changes a share by 10 to 60% of itself, and typically moves a centre by 0.1 eV, or by 0.3 for an early metal's d and 0.7 for a metal's p."}, "notes": ["Our DFT code projects the states on free atoms' orbitals, made orthogonal by Löwdin's method, and our own script averages over energy, so counts and shares are approximate.", "A shell's centre is the mean energy of the middle 80% of its filled states, over all its element's atoms, and its marks are the means around their 10% and 90% points. Its count includes its share of the bonds, so a formally empty shell has one too.", "Energies are from the Fermi level, and states are counted down to −12 eV, or −17 for Ba 5p and S 3p. A shell may have gaps between its marks, so its centre is a mean and needn't be a level. Weight in a distant band can pull a mark far out, and the centre too.", "Densities of states are of both spins, and are converged to about 5%, except beside narrow peaks and in dips. Those at the Fermi level are averaged over about 0.1 eV, so beside a steep edge they take in its tail.", "The rest of the states lies in shells that aren't named, such as most elements' outer s, or in no orbital, as between the atoms. Most metals' empty p shells aren't projected on, so their neighbours' counts and shares take in part of that weight.", "The empty d shell of Ba is projected on for the shares, and not for the counts.", "The d shell of Ba is wide enough to take in part of the neighbours' states, so its weight at the Fermi level can be too high.", "These states are calculated without spin–orbit coupling, which would split Ba 5p."], "structure": {"cell": {"a": 3.828, "b": 13.15, "c": 13.149}, "sites": [["Ba", "4c", 0, 0.1159, 0.25], ["Cu", "4c", 0, 0.841, 0.25], ["Mg", "8f", 0, 0.3742, 0.0512], ["S", "4a", 0, 0, 0], ["S", "4c", 0, 0.4308, 0.25], ["S", "8f", 0, 0.2565, 0.6077]], "relaxed_in": "r²SCAN", "starting_structure": "a calculated one from the Alexandria database"}, "values": {"filled_shells": {"Ba 5p": {"electrons_per_atom": 6.0, "centre_eV": -12.21, "lower_mark_eV": -13.4, "upper_mark_eV": -11.2}, "Cu 3d": {"electrons_per_atom": 9.6, "centre_eV": -2.43, "lower_mark_eV": -4.0, "upper_mark_eV": -0.6}, "S 3p": {"electrons_per_atom": 5.3, "centre_eV": -2.28, "lower_mark_eV": -4.4, "upper_mark_eV": -0.5}}, "states_at_the_fermi_level_per_eV_per_atom": 0.52, "mean_states_per_eV_per_atom_in_ranges_from_the_fermi_level": {"−1.5 to 0 eV": 0.9, "−0.3 to 0 eV": 0.57, "0 to 0.3 eV": 0.38, "0 to 1.5 eV": 0.083}, "shares_at_the_fermi_level_percent": {"S 3p": 66, "Cu 3d": 28, "Ba 5d": 3, "the rest": 4}, "states_at_the_fermi_level_per_eV_per_atom_of_its_element": {"Ba 5d": 0.11, "Cu 3d": 1.15, "S 3p": 0.68}}, "ground_state": {"method": "r²SCAN", "program": "our DFT code", "energy_above_hull_meV_per_atom": 103, "magnetic_order": "none"}, "notes_on_the_results": {"notes": ["Within 1.5 eV of the Fermi level the density of states, per eV and atom and averaged over about 0.1 eV, is highest (1.21) at −1.00 eV. It stays above half of that from −2.33 to −0.23 eV, which reaches beyond those 1.5 eV. Within 1.5 eV of the Fermi level it is lowest (0.000) at the upper end of that range."]}, "run_times": {"this_property": ["Our DFT code, r²SCAN single point with density of states, 2 runs (16 atoms, 300 k-points, 1,620-point k-mesh for the density of states): 51 to 59 s each on 16 vCPUs (AMD EPYC).", "Of these, the runs added for the analysis of the shells (methods run: r²SCAN) used 14 vCPU-minutes.", "Of these, the runs added for the analysis of the Fermi level (methods run: r²SCAN) used 16 vCPU-minutes.", "A calculation may also rest on runs that weren't added for it."]}}